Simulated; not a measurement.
{"formula": "K4CaNp3O12", "space_group": "Im-3m", "property": "band gap", "method": {"name": "HSE06, without phonons or spin–orbit coupling", "program": "dft", "known_error": "We have no test on such magnets, and in our tests on four magnetic dioxides of actinides HSE06 missed the measured gap by 0.3 eV on average."}, "notes": ["Spin–orbit coupling, which is left out, splits a partly filled f shell, and may change this gap markedly.", "The remaining notes are on the crystal's structure and ground state.", "A partly filled 5f shell has several states in r²SCAN, and a calculation can end in one that is up to 0.1 eV per atom above the lowest, with another gap and another ranking of the magnetic orders.", "The ground state's moments on neptunium are the spins alone, without the orbital moments that spin–orbit coupling brings. The real moments on neptunium, and their order, may be quite different, or they may vanish.", "r²SCAN puts the filled 5f levels of neptunium too high and the empty ones too low, so the real gap may be much wider than r²SCAN's, as it was by 1.5 to 2 eV in our tests of three dioxides.", "r²SCAN can choose the wrong magnetic order, or give one to a crystal that really has none."], "caution": "The crystal's structure or ground state is in some doubt; see the notes after the results.", "values": {"band_gap_eV": 3.66, "gap_type": null, "least_direct_gap_eV": null, "band_gap_with_spin_orbit_eV": null}, "structure": {"cell": {"a": 8.535}, "sites": [["K", "8c", 0.25, 0.25, 0.25], ["Ca", "2a", 0, 0, 0], ["Np", "6b", 0, 0.5, 0.5], ["O", "12d", 0.25, 0, 0.5], ["O", "12e", 0.2742, 0, 0]], "relaxed_in": "r²SCAN", "starting_structure": "a calculated one from the Alexandria database"}, "ground_state": {"method": "r²SCAN", "program": "dft", "energy_above_hull_meV_per_atom": 0, "band_gap_eV": 1.72, "band_gap_with_spin_orbit_eV": 1.2, "magnetic_order": "antiferromagnetic"}, "notes_on_the_results": {"notes": ["Whether the gap is direct is left open, since the calculated cell, of 40 atoms, is nearly 8 copies of a smaller one, whose bands it folds together.", "HSE06 with spin–orbit coupling isn't set up here for magnets. The change that the coupling makes in r²SCAN would leave a gap of 3.14 eV, but what it does to this partly filled shell there needn't hold in HSE06.", "The remaining notes are on the crystal's structure and ground state.", "The ground state's band edges weren't searched for again with spin–orbit coupling, so its gap with that may be too wide."]}, "run_times": {"this_property": ["HSE06 single point with band energies, 2 runs (40 atoms, 3×3×3 k-mesh, bands at 3 k-points, spin-polarised): 7.7 to 8.1 min each on 32 vCPUs (Intel Xeon).", "PBEsol+U single point, 2 runs (40 atoms, 4 k-points, spin-polarised): 22 to 35 s each on 4 vCPUs (Intel Xeon).", "PBEsol+U search for the lowest filling of the orbitals (40 atoms, 4 k-points, spin-polarised, light settings): 31 s on 4 vCPUs (Intel Xeon).", "Together these used 8.5 vCPU-hours."]}}